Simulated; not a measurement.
{"formula": "Pb5O4(SO4)", "space_group": "P2_1/c", "property": "point defect", "of": {"defect": "Mn on Pb's site", "site": ["Pb", "4e", 0.3772, 0.0618, 0.6156]}, "method": {"name": "HSE06 supercell at one k-point, with the atoms held where r²SCAN left them after a search in PBEsol, and corrected for its size", "program": "VASP 6.6.1, with our DFT code for the band gap and the permittivities, and pydefect 0.10.1 for the correction", "known_error": "Twelve levels of V to Ni in five semiconductors, none an oxide or halide, lay 0.2 eV too near the valence band on average and up to 0.75."}, "notes": ["Charges from +3 to −1 were calculated, in a supercell of 112 atoms whose images lie 13.6 Å apart. There, at one mean-value k-point, away from Γ, VASP relaxed 37 defect structures with PBEsol, and then, with r²SCAN, the best at each charge that the defect held. A relaxation stops, often at its first step in the second functional, once it is predicted to gain under 4 meV more in the first or 8 meV in the second, and that gain is counted. One that runs out of steps may have up to 50 meV left. The size correction (after Kumagai and Oba) uses a static permittivity of 14 to 22 by axis. Of two sites it is on the one that is lowest at a charge of +3, by 0.13 eV in PBEsol. Its other charges were started only there, and on another site its levels may differ. Of the five sites that Pb has, only three were calculated.", "Only the nearest neighbours are listed, so longer bonds may be left out.", "The remaining notes are on the crystal's structure and ground state.", "The gap in r²SCAN is typically 20 to 30% too narrow, by our tests.", "With spin–orbit coupling a gap in r²SCAN is usually too narrow, so it needn't be nearer the real one than the gap without."], "caution": "Some of these results are doubtful; see the notes after them.", "structure": {"cell": {"a": 7.324, "b": 11.988, "c": 11.62, "beta": 91.23}, "sites": [["Pb", "4e", 0.1039, 0.2382, 0.3824], ["Pb", "4e", 0.1226, 0.5901, 0.8925], ["Pb", "4e", 0.1363, 0.5856, 0.3804], ["Pb", "4e", 0.3764, 0.7484, 0.6184], ["Pb", "4e", 0.3772, 0.0618, 0.6156], ["S", "4e", 0.3579, 0.0988, 0.1527], ["O", "4e", 0.1331, 0.7325, 0.4929], ["O", "4e", 0.1319, 0.0841, 0.4902], ["O", "4e", 0.1422, 0.668, 0.2107], ["O", "4e", 0.2025, 0.1757, 0.1259], ["O", "4e", 0.3244, -0.0104, 0.0993], ["O", "4e", 0.3741, 0.0863, 0.2808], ["O", "4e", 0.3904, 0.5946, 0.005], ["O", "4e", 0.4709, 0.6514, 0.3887]], "relaxed_in": "r²SCAN", "starting_structure": "a measured one from the Crystallography Open Database"}, "values": {"host_band_gap_eV": 3.45, "stable_charges": [3, 2, 1, 0], "transition_levels": [{"charges": "+3/+2", "above_valence_band_eV": 0.19, "below_conduction_band_eV": 3.26}, {"charges": "+2/+1", "above_valence_band_eV": 0.29, "below_conduction_band_eV": 3.16}, {"charges": "+1/0", "above_valence_band_eV": 0.85, "below_conduction_band_eV": 2.59}]}, "ground_state": {"method": "r²SCAN", "program": "our DFT code", "energy_above_hull_meV_per_atom": 0, "magnetic_order": "none"}, "notes_on_the_results": {"notes": ["VASP then ran HSE06 on five of the defect's structures and on the perfect cell, with the atoms held. Those are the states that were stable in r²SCAN or might become so, with any other spin that lay lowest in PBEsol but that neither of the two could hold, and the hybrid hasn't tested any other charge. The valence-band top is the perfect cell's highest level, moved by r²SCAN's step from its k-point to the true top, and the gap of 3.4 eV is HSE06's by our DFT code. These values leave out spin–orbit coupling, which narrows the ground state's gap by 0.13 eV.", "As the Fermi level rises through the gap, the defect's charge goes from +3 to +2, then +1, then 0. (+3/+2) lies 0.19 eV above the valence-band top and 3.26 eV below the conduction-band bottom. (+2/+1) lies 0.29 eV above the valence-band top and 3.16 eV below the conduction-band bottom. (+1/0) lies 0.85 eV above the valence-band top and 2.59 eV below the conduction-band bottom. No negative state was found to be stable in the gap.", "Counting from the valence-band top, the study from r²SCAN's energies, in the same gap, has (+3/+2) at 0.27 eV; (+2/+1) at 0.80 eV; (+1/0) at 1.23 eV. Not all of that study's levels are settled.", "At a charge of +3, with four unpaired electrons and 73% of the atoms' spin on one Mn, it has 4 O at 1.73 to 1.93 Å, where Pb had 3 O at 2.26 to 2.30 Å, and lies 0.5 Å off the site, and 2 O atoms have moved 1.7 to 1.8 Å towards the defect's site. At a charge of +2, with three unpaired electrons and 95% of the atoms' spin on one Mn, it has 4 O at 1.74 to 1.93 Å, where Pb had 3 O at 2.26 to 2.30 Å, and lies 0.6 Å off the site, and 2 O atoms have moved 1.7 to 1.8 Å towards the defect's site. At a charge of +1, with four unpaired electrons and 96% of the atoms' spin on one Mn, it has 4 O at 1.82 to 2.09 Å, where Pb had 3 O at 2.26 to 2.30 Å, and lies 0.7 Å off the site, and 2 O atoms have moved 2.1 to 2.3 Å towards the defect's site. At a charge of 0, with five unpaired electrons and 97% of the atoms' spin on one Mn, it has 4 O at 2.01 to 2.09 Å, where Pb had 3 O at 2.26 to 2.30 Å, and lies 0.4 Å off the site, and 2 O atoms have moved 2.0 to 2.1 Å off their sites.", "It didn't settle on every site, so a lower one may have been missed. Where Mn has a partly filled d or f shell, its levels are less sure, since its structures and spins come from semilocal functionals, and a hybrid too can misplace such a shell. That near the valence-band top, and at so high a charge, (+3/+2) and (+2/+1) may not lie in the gap at all, given the error of the correction for the cell's size.", "In r²SCAN another spin lay about as low at a charge of +3. The hybrid may not have been run with that spin, so such a charge may be more stable than it seems here.", "The charge +2 is stable by only 0.05 eV, which is within this method's error, so it may not be stable at all. In the study in r²SCAN, the last hole at a charge of +3 is bound hardly more deeply, if at all, than one that traps itself in the perfect crystal, which gains 0.41 eV with its self-interaction avoided. So it may belong or pass to the host, and that charge may not be stable. In such a compound of Pb, HSE06's gap may be too wide as well as too narrow, and the levels' depths err with it.", "The remaining notes are on the crystal's structure and ground state.", "The ground state's band edges weren't searched for again with spin–orbit coupling, so its gap with that may be too wide."]}, "run_times": {"this_property": ["Our DFT code, r²SCAN single point, 2 runs (56 atoms): 18 s (8 k-points) and 55 s (40 k-points) on 16 vCPUs (Intel Xeon).", "Our DFT code, HSE06 single point with band energies (56 atoms, 6 k-points, bands at 1 k-point): 5.1 min on 32 vCPUs (Intel Xeon).", "Our DFT code, r²SCAN single point with band energies (56 atoms, 24 k-points, bands at 4 k-points): 36 s on 16 vCPUs (Intel Xeon).", "Our DFT code, r²SCAN DFPT Γ-point phonons, permittivity and Born charges with their ground state (56 atoms, 16 k-points, further k-points of its own for the field's response): 11 min on 16 vCPUs (Intel Xeon).", "pydefect, finite-size charge corrections, 42 runs: 2 to 4 s each on 4 vCPUs, summing to 1.8 min.", "Its runs, timed or not, include those on the perfect crystal, and the semilocal search for the defect's structures."]}}